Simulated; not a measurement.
{"formula": "BaCoTeO6", "space_group": "C2", "property": "Bader charges", "method": {"name": "r²SCAN+U (U = 2.3 eV on Co), with Bader's analysis of the density", "program": "our DFT code", "known_error": "In our tests on over 100 crystals, our DFT code's and VASP's mean charges of an element differed by 0.01 e in the median, and by about 0.3 e at most, in perchlorates, where our DFT code's match a calculation with all the electrons."}, "notes": ["A Bader charge is not an oxidation state: in a salt it's usually smaller, and in an alloy it also counts how the atoms share the space.", "Our own script averages the atoms' charges, and gives any maximum of the density on a bond between two like atoms of a non-metal or metalloid to those atoms.", "The values leave out spin–orbit coupling.", "The remaining notes are on the crystal's structure and ground state.", "The crystal's structure is within 0.1 Å of space group P312.", "In our tests on oxides, the gap in r²SCAN with a U missed measured ones by 0.5 eV on average, and was about as often too wide as too narrow.", "r²SCAN+U can choose the wrong magnetic order, or give one to a crystal that really has none.", "With a U, an order of the d orbitals can distort a crystal far more than it really does."], "caution": "The crystal's structure or ground state is in some doubt; see the notes after the results.", "structure": {"cell": {"a": 5.086, "b": 8.734, "c": 5.837, "beta": 90.56}, "sites": [["Ba", "2a", 0, 0, 0], ["Co", "2b", 0, 0.6698, 0.5], ["Te", "2b", 0, 0.3325, 0.5], ["O", "4c", 0.1124, 0.5029, 0.6855], ["O", "4c", 0.1875, 0.8032, 0.685], ["O", "4c", 0.1967, 0.1903, 0.6862]], "relaxed_in": "r²SCAN+U (U = 2.3 eV on Co)", "starting_structure": "a calculated one from the Alexandria database"}, "values": {"mean_charges_e": {"Ba": 1.71, "Co": 1.69, "Te": 3.39, "O": -1.13}, "mean_basin_volumes_Å3": {"Ba": 25.7, "Co": 6.8, "Te": 8.7, "O": 14.7}}, "ground_state": {"method": "r²SCAN+U", "program": "our DFT code", "energy_above_hull_meV_per_atom": 3, "magnetic_order": "antiferromagnetic"}, "notes_on_the_results": {"notes": ["The remaining notes are on the crystal's structure and ground state.", "The crystal's relaxation began in space group P312 with 9 atoms in the primitive cell, and didn't keep that symmetry."]}, "run_times": {"this_property": ["Our DFT code, r²SCAN+U single point with Bader charges (18 atoms, 180 k-points, spin-polarised): 57 s on 16 vCPUs (AMD EPYC)."]}}